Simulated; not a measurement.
{"material": "amorphous Mo₇₂Ni₂₈", "nominal_atomic_percent": {"Mo": 72.0, "Ni": 28.0}, "how_its_cells_were_made": "The learned potential PET-MAD-S 1.6 cooled 6 melts of about 100 atoms (starting temperature 1800 to 2000 K) at 14 to 48 K/ps, with its pressure corrected to DFT's, to 45% of their starting temperature, and then to 300 K in a few ps. VASP, in r²SCAN at one k-point, without spin, then relaxed each glass's atoms and volume at 0 K. So fast a quench leaves more disorder than a real glass has, and the composition may really crystallise or unmix.", "cell": "Number 4 of 6. One cell's values scatter about the glass's.", "atoms_in_the_cell": {"Mo": 72, "Ni": 28}, "structure": {"method": "A learned potential's quench, relaxed in r²SCAN by VASP.", "cubic_cell_side_angstrom": 11.305, "positions_angstrom": {"Mo": [[0.44, 10.65, 4.5], [7.87, 1.71, 10.04], [9.19, 7.33, 6.17], [9.55, 10.29, 5.63], [1.05, 1.59, 3.19], [6.29, 11.16, 9.19], [2.27, 8.21, 4.48], [2.74, 9.98, 6.19], [5.09, 0.04, 2.6], [6.61, 8.74, 2.75], [1.92, 2.21, 8.87], [7.54, 11.22, 1.53], [9.08, 7.85, 8.93], [5.8, 4.12, 10.87], [10.34, 3.08, 8.33], [3.15, 5.18, 5.0], [9.47, 9.69, 2.5], [3.37, 5.53, 0.34], [7.14, 10.66, 4.48], [5.36, 6.69, 4.15], [10.82, 9.37, 11.03], [4.3, 5.58, 7.17], [1.61, 6.25, 2.7], [7.78, 2.66, 1.36], [2.2, 7.28, 7.05], [7.3, 5.57, 5.67], [0.12, 8.74, 6.63], [4.78, 2.03, 9.37], [3.53, 2.57, 3.87], [10.4, 3.04, 2.41], [5.73, 9.75, 0.51], [9.98, 4.69, 5.89], [10.32, 7.16, 1.48], [5.96, 6.51, 1.07], [3.91, 8.6, 8.54], [0.61, 6.22, 5.31], [9.38, 0.87, 3.34], [10.85, 0.81, 9.79], [6.22, 4.19, 8.16], [3.11, 1.13, 1.2], [8.45, 3.57, 4.14], [8.53, 10.34, 10.35], [8.19, 6.8, 3.36], [9.97, 3.19, 10.97], [0.48, 11.15, 1.45], [1.52, 4.14, 7.06], [3.57, 0.34, 7.93], [2.51, 6.54, 9.42], [6.27, 1.5, 7.06], [5.59, 3.7, 5.3], [6.57, 7.09, 7.64], [10.58, 2.08, 5.66], [9.98, 5.91, 10.28], [1.13, 8.81, 2.07], [8.59, 5.14, 1.28], [3.94, 7.86, 2.37], [7.92, 9.64, 7.51], [2.1, 3.76, 2.0], [11.13, 5.9, 7.95], [0.47, 0.36, 7.22], [1.16, 4.39, 10.1], [2.79, 10.87, 3.52], [10.72, 8.02, 3.99], [4.61, 0.66, 5.32], [4.96, 3.11, 1.73], [2.02, 1.63, 5.75], [8.96, 0.84, 7.88], [6.54, 1.9, 3.6], [0.87, 2.19, 0.3], [6.26, 8.49, 9.7], [8.15, 8.14, 0.45], [5.48, 9.87, 6.88]], "Ni": [[3.59, 4.25, 9.07], [8.18, 3.24, 6.9], [8.1, 4.13, 9.89], [1.04, 6.87, 0.09], [1.61, 9.91, 8.56], [1.85, 0.01, 10.51], [5.03, 6.25, 9.63], [3.93, 2.88, 7.01], [10.34, 10.0, 8.47], [8.57, 5.43, 7.99], [4.02, 10.52, 10.19], [3.16, 10.0, 1.06], [4.1, 7.96, 11.13], [4.76, 9.46, 4.39], [7.38, 6.27, 10.16], [4.15, 5.18, 2.7], [6.96, 8.33, 5.34], [4.42, 7.79, 6.07], [3.28, 3.08, 11.06], [6.55, 4.7, 2.98], [0.38, 7.96, 9.17], [5.69, 1.17, 0.23], [9.66, 0.84, 0.69], [0.93, 3.84, 4.43], [10.44, 5.35, 3.34], [0.01, 4.9, 1.05], [2.02, 8.88, 10.67], [8.23, 1.34, 5.52]]}}, "density": {"method": "The volume that VASP's r²SCAN gave after the learned potential's quench.", "known_error": "Against 31 measured amorphous metals it was 3% high on average, and its root-mean-square error in a change was 9%.", "g_per_cm3": 9.83}, "resistivity": {"method": "Calculated by the Kubo–Greenwood formula, in r²SCAN without spin, by our plane-wave PAW DFT code, at 500 eV on a shifted 3×3×3 mesh. The formula's delta function is broadened to a half-width of 0.1 eV at 1/e of its height. The conductivity is averaged over the axes. The structure is VASP's relaxed one, with no thermal motion, so the temperature enters only by the Fermi function. Spin–orbit coupling, localisation beyond the cell, and a real sample's impurities, voids and surfaces are left out.", "known_error": "It narrowly missed our bar on 93 measured amorphous metals with under 40% of Mn, Fe and Co. It was about 10% low on average, and the root-mean-square error of the logarithm was 26% (32% among films), against 53% for one constant. By a split made afterwards, the 71 that are based on transition metals give 21% against 28%, with 83% of clearly different pairs in the right order, where our bar is 85%. All ten that measure over 300 µΩ cm came out at 0.4 to 0.7 of that. Only one of the 93 held nitrogen, and none was a boride or phosphide of an early transition metal.", "at_300_k_microohm_cm": 104.0, "at_other_broadenings_microohm_cm": {"0.05 eV": 103.0, "0.2 eV": 106.0, "0.4 eV": 105.0}, "notes_on_the_results": {"cautions": ["Among the checked alloys that were calculated at 100 to 200 µΩ cm, one constant did as well as this method (22%), so a small difference from another such alloy may not be real."]}}, "density_of_states": {"method": "Our sums over the same levels, in r²SCAN without spin, by our plane-wave PAW DFT code, each broadened by exp(−x²/s²) with s = 0.15 eV, and counting both spins.", "known_error": "It wasn't checked against measurements. A measured Sommerfeld coefficient is larger than the bare one, by the electrons' coupling to vibrations and spins.", "at_the_fermi_level_per_ev_and_atom": 0.91}, "run_times": ["r²SCAN ground state and Kubo–Greenwood sums in our DFT code (100 atoms): 331 s on 16 vCPUs (AMD EPYC)."]}